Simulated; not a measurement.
{"formula": "Nb5Si3", "space_group": "I4/mcm", "property": "lattice thermal conductivity", "of": {"temperature_K": 300}, "method": {"name": "the phonons' Boltzmann equation with three-phonon, four-phonon and isotope scattering but none by electrons, and wave-like tunnelling between branches, on forces from r²SCAN", "program": "The DFT code, phono3py 4.13 and FourPhonon 1.3, with our own scripts for the force constants", "known_error": "In our test on six metals, against the lattice's part in published calculations that have the electrons' scattering, three came within 15% and three were about 2 to 4 times too high, and four carbides and nitrides that we checked for their high values were 4 to 9 times too high."}, "notes": ["The conductivity is a mean over directions, for the perfect lattice as it is at 0 K, whether or not that survives to this temperature.", "The force constants were fitted to the forces in 68 randomly displaced supercells, without the long-range forces of Born charges, which need a gap.", "In r²SCAN the crystal has no gap, or one of under 0.1 eV. Heat that electrons carry, which is most of a good metal's, is left out, and so is their scattering of phonons. In our test, InAs, InSb and black phosphorus, whose calculated gaps are under 0.1 eV, came within 13% of their measured conductivities. Cu, TiC and θ-TaN came within 15% of the lattice's part in published calculations that have that scattering, but W was 4 times as high. Al was about 2 to 3.5 times as high as published even without it.", "The strongest bonds set the cubic forces' share, which says little of a loosely held atom.", "The carriers' medians are weighted by the heat that each mode carries, and that of the free path needn't be the product of the other two. These medians follow whichever modes still carry the heat, so more scattering can raise them.", "Branches are counted from the lowest at each wavevector.", "The phonons' mesh has 490 wavevectors, and a listed mode's share of the heat is that of all its equivalent wavevectors together. The modes nearest Γ also stand for the longer waves that the mesh misses, so their shares, and those of the lowest frequencies, depend on the mesh.", "Tunnelling between branches is in the conductivity, and is left out of the shares of the heat and of the medians. Tunnelling isn't calculated again for any figure in grains, with one isotope or without four-phonon scattering.", "The grains' walls are taken to scatter every phonon.", "The heat capacity and the diffusivity too are the vibrations' alone.", "The supercells' electrons are smeared by 0.2 eV, which weakens any anomaly that comes from the Fermi surface.", "Wavevectors q are in the reciprocal axes of the conventional cell."], "caution": "Some of these results are doubtful; see the notes after them.", "values": {"conductivity_W_per_m_K": 29, "conductivity_by_axis_W_per_m_K": {"a": 29, "b": 29, "c": 27}, "isotopically_pure_conductivity_W_per_m_K": 29, "conductivity_in_100_nm_grains_W_per_m_K": 11, "lattice_thermal_diffusivity_mm2_per_s": 13, "isochoric_heat_capacity_MJ_per_m3_K": 2.25, "heat_carriers": {"median_free_path_nm": 180, "median_speed_km_per_s": 3.9, "median_lifetime_ps": 47, "percent_of_heat_capacity_that_carries_half_the_heat": 1.3}, "frequency_below_which_heat_is_carried_cm-1": {"50%": 93, "90%": 148}, "percent_of_heat_by_frequency_cm-1": {"0 to 60": 15, "60 to 80": 19, "80 to 100": 27, "100 to 120": 18, "120 to 140": 9, "140 to 160": 7, "160 to 180": 2, "over 180": 5}, "percent_of_heat_by_branch": {"1": 25, "2": 26, "3": 31, "4": 5, "5": 3, "6": 1, "7 to 48": 9}, "modes_that_carry_the_most_heat": [{"branch": 3, "at": "q = (1/7, 1/7, 1/5)", "equivalent_wavevectors": 8, "frequency_cm-1": 84, "speed_km_per_s": 6.6, "lifetime_ps": 76, "percent_of_heat": 4.3}, {"branch": 3, "at": "q = (1/7, 0, 1/5)", "equivalent_wavevectors": 8, "frequency_cm-1": 67, "speed_km_per_s": 7.0, "lifetime_ps": 48, "percent_of_heat": 3.4}, {"branch": 3, "at": "q = (1/7, 0, 2/5)", "equivalent_wavevectors": 8, "frequency_cm-1": 93, "speed_km_per_s": 6.3, "lifetime_ps": 77, "percent_of_heat": 3.3}, {"branch": 3, "at": "q = (1/7, 0, 0)", "equivalent_wavevectors": 4, "frequency_cm-1": 54, "speed_km_per_s": 7.2, "lifetime_ps": 60, "percent_of_heat": 2.9}, {"branch": 3, "at": "q = (1/7, 1/7, 0)", "equivalent_wavevectors": 4, "frequency_cm-1": 74, "speed_km_per_s": 6.8, "lifetime_ps": 80, "percent_of_heat": 2.7}, {"branch": 3, "at": "q = (1/7, 1/7, 2/5)", "equivalent_wavevectors": 8, "frequency_cm-1": 105, "speed_km_per_s": 6.0, "lifetime_ps": 59, "percent_of_heat": 2.2}, {"branch": 3, "at": "q = (2/7, 0, 1/5)", "equivalent_wavevectors": 8, "frequency_cm-1": 109, "speed_km_per_s": 6.0, "lifetime_ps": 43, "percent_of_heat": 1.7}, {"branch": 3, "at": "q = (2/7, 0, 0)", "equivalent_wavevectors": 4, "frequency_cm-1": 103, "speed_km_per_s": 6.2, "lifetime_ps": 74, "percent_of_heat": 1.6}], "heat_capacity_weighted_anharmonic_linewidth_percent_of_frequency": 0.38, "cubic_forces_at_classical_thermal_displacements_percent_of_harmonic": 11, "four_phonon_percent_of_heat_carrying_phonons_scattering": 2, "tunnelling_percent_of_conductivity": 1}, "structure": {"cell": {"a": 6.586, "c": 11.882}, "sites": [["Nb", "4c", 0, 0, 0], ["Nb", "16l", 0.1664, 0.6664, 0.1487], ["Si", "4a", 0, 0, 0.25], ["Si", "8h", 0.3713, 0.8713, 0]], "relaxed_in": "r²SCAN", "starting_structure": "a measured one from the Crystallography Open Database"}, "ground_state": {"method": "r²SCAN", "program": "dft", "energy_above_hull_meV_per_atom": 0, "magnetic_order": "none"}, "notes_on_the_results": {"notes": ["Its phonons live so long that scattering by electrons, which is left out, may well dominate. So the conductivity may be several times too high, and fall too fast with temperature.", "The conductivity would be 2% higher without four-phonon scattering, and 1% higher in the relaxation-time approximation.", "Our own correction for the longest sound waves, which phono3py's mesh samples poorly, gives 10% of the conductivity.", "A separate calculation of its harmonic spectrum, by frozen waves, found no imaginary mode at its own wavevectors.", "The remaining notes are on the crystal's structure and ground state.", "Learned potentials relaxed some other structures of this formula and put them higher, and DFT didn't calculate them, so one may still be lower."]}, "run_times": {"this_property": ["Drawing of randomly displaced supercells: 2 s on 4 vCPUs (AMD EPYC).", "r²SCAN single point, 72 runs: from 13 s (48 atoms, 16 k-points) to 7.8 min (80 atoms, 60 k-points) on 16 vCPUs, summing to 72 min.", "phono3py and FourPhonon, phonon Boltzmann transport with three-phonon scattering and randomly sampled four-phonon processes, after a fit of force constants to given forces (16 atoms, 490 three-phonon q-points): 3.1 min on 16 vCPUs (Intel Xeon).", "Together these used 20 vCPU-hours."]}}